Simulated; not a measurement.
{"formula": "Rb2ScIO6", "space_group": "R-3m", "property": "band gap", "method": {"name": "HSE06, without phonons or spin–orbit coupling, but for the values that name the coupling", "program": "dft", "known_error": "In our tests on 150 semiconductors to which it gave 1 to 4 eV, HSE06 missed the measured gap by 0.3 eV on average, and was up to about 1 eV too narrow in ionic ones."}, "notes": ["The change that spin–orbit coupling makes to the gap is from HSE06 made self-consistent with it."], "values": {"band_gap_eV": 3.7, "gap_type": "direct", "valence_top_at": "Γ", "conduction_bottom_at": "Γ", "least_direct_gap_eV": 3.7, "band_gap_with_spin_orbit_eV": 3.7, "least_direct_gap_with_spin_orbit_eV": 3.7}, "structure": {"cell": {"a": 5.962, "c": 28.749}, "sites": [["Rb", "6c", 0, 0, 0.1312], ["Rb", "6c", 0, 0, 0.2761], ["Sc", "6c", 0, 0, 0.4019], ["I", "3a", 0, 0, 0], ["I", "3b", 0, 0, 0.5], ["O", "18h", 0.1419, 0.8581, 0.4589], ["O", "18h", 0.1514, 0.8486, 0.0371]], "relaxed_in": "r²SCAN", "starting_structure": "a calculated one from the Alexandria database"}, "ground_state": {"method": "r²SCAN", "program": "dft", "energy_above_hull_meV_per_atom": 15, "band_gap_eV": 2.51, "band_gap_with_spin_orbit_eV": 2.52, "magnetic_order": "none"}, "run_times": {"this_property": ["HSE06 single point, 2 runs (20 atoms): 11 s (16 k-points) and 24 s (32 k-points) on 16 vCPUs (Intel Xeon).", "HSE06+SOC single point (20 atoms, 16 k-points): 1.7 min on 16 vCPUs (Intel Xeon).", "Together these used 37 vCPU-minutes."]}}